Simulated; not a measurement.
{"formula": "Mg3W2Al18", "space_group": "Fd-3m", "property": "surface energy and work function", "of": {"face": "(1 1 0)", "termination": "half a plane of Al, with half a plane of MgW at 1.21 Å, 2 Al at 1.36 Å, 2 Al at 2.32 Å, half a plane of Al at 2.43 Å and Mg2WAl4 at 3.79 Å beneath it as cut"}, "method": {"name": "r²SCAN on a slab", "program": "dft", "known_error": "In our r²SCAN tests, work functions were 0.2 eV too low on average and up to 0.7 (37 faces of 16 crystals), and five elements' mean surface energies within 21% of measurement; compounds' are untested."}, "notes": ["The surface stress is rough: in our test on one face of a metal, it went from 0.8 to 1.9 N/m with the mesh and the thickness.", "The cut isn't flat, but goes round some atoms.", "The cut breaks 25.3 Mg–Al (3.11 to 3.20 Å), 24.0 Al–Al (2.69 to 2.85 Å), 4.0 W–Al (2.59 Å) and 1.3 Mg–Mg (3.16 Å) bonds per nm², for the two new faces together.", "The slab is bare and stoichiometric. A learned potential (PET-OMat) chose its cut and starting positions, from which r²SCAN relaxed it, with its middle held. A reconstruction may have been missed, and no other thickness was tried.", "The values leave out spin–orbit coupling."], "values": {"surface_energy_J_per_m2": 1.34, "work_function_eV": 4.27, "tensile_surface_stress_averaged_over_directions_N_per_m": 2.0, "outer_atoms_move_out_from_slab_middle_A": {"Al": -0.23}}, "structure": {"origin_choice": 2, "cell": {"a": 14.577}, "sites": [["Mg", "8a", 0.125, 0.125, 0.125], ["Mg", "16c", 0, 0, 0], ["W", "16d", 0.5, 0.5, 0.5], ["Al", "48f", 0.4829, 0.125, 0.125], ["Al", "96g", 0.0588, 0.0588, 0.3235]], "relaxed_in": "r²SCAN", "starting_structure": "a calculated one from the Materials Project", "slab": {"atoms": 92, "thickness_A": 10.3, "surface_cell": {"a": 10.31, "b": 14.58, "gamma": 90.0}}}, "ground_state": {"method": "r²SCAN", "program": "dft", "energy_above_hull_meV_per_atom": 0, "magnetic_order": "none"}, "notes_on_the_results": {"notes": ["Another cut of this face gives 1.3 J/m², as the mean of its two sides.", "Another cut of this face gives 1.27 J/m², as the mean of its two sides."]}, "run_times": {"this_property": ["The learned potential PET-OMat, first guess at the structure, which DFT may not use (46 atoms): 11 s on 4 vCPUs (Intel Xeon).", "The learned potential PET-OMat, screening and relaxations of candidate slabs, 4 runs: from 67 s (at most 112 atoms, 1 face) to 4.3 min (at most 200 atoms, 4 faces) on 16 vCPUs (AMD EPYC), summing to 9.1 min.", "r²SCAN relaxation in a fixed cell, 7 runs (92 atoms, cell with vacuum): from 34 s (16 k-points, 6 steps) to 1.8 min (12 k-points, 7 steps) on 16 vCPUs (AMD EPYC), summing to 8.8 min.", "r²SCAN single point, 10 runs: from 51 s (46 atoms, 288 k-points) to 2.3 min (92 atoms, 24 k-points, cell with vacuum) on 16 vCPUs (AMD EPYC), summing to 14 min.", "Together these used 8.6 vCPU-hours.", "These runs were for 7 cuts of its faces together."]}}